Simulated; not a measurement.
{"formula": "LaVO4", "space_group": "I4_1/amd", "property": "point defect", "of": {"defect": "interstitial La"}, "method": {"name": "r²SCAN supercell at one k-point, searched from several starting structures in PBEsol, corrected for its size, and set against HSE06's band edges", "program": "VASP 6.6.1, with our DFT code for the band edges and the permittivity, and pydefect 0.10.1 for the correction", "known_error": "This sort of defect wasn't checked systematically, but donors' levels deeper than 0.1 eV were 0.4 eV from measured ones on average, and anion vacancies' 0.6 eV; formation energies were 0.5 eV off for Schottky and Frenkel pairs, nearly all in halides, and a like calculation of neutral oxygen vacancies was 0.8 eV off."}, "notes": ["Charges from +3 to +1 were calculated, in a supercell of 48 atoms whose images lie 9.9 Å apart. There, at one mean-value k-point, away from Γ, VASP relaxed six defect structures with PBEsol, and then, with r²SCAN, the best at each charge that the defect held. A relaxation stops, often at its first step in the second functional, once it is predicted to gain under 4 meV more in the first or 8 meV in the second, and that gain is counted. One that runs out of steps may have up to 50 meV left. The size correction (after Kumagai and Oba) uses a static permittivity of 10.5 to 14.9 by axis.", "Where La has a partly filled d or f shell, its levels are less sure, since r²SCAN misplaces such a shell.", "The remaining notes are on the crystal's structure and ground state.", "In our tests on thirteen oxides of pentavalent V, the gap in r²SCAN was from 13% narrower than the measured one to 30% wider, and more often wider."], "caution": "Some of these results are doubtful; see the notes after them.", "structure": {"origin_choice": 2, "cell": {"a": 7.468, "c": 6.543}, "sites": [["La", "4a", 0, 0.75, 0.125], ["V", "4b", 0, 0.25, 0.375], ["O", "16h", 0, 0.0731, 0.2088]], "relaxed_in": "r²SCAN", "starting_structure": "a calculated one from the Materials Project"}, "values": {"host_band_gap_eV": 4.58, "stable_charges": [3, 2, 1, 0], "further_charges_may_be_stable": true, "transition_levels": [{"charges": "+3/+2", "above_valence_band_eV": 3.02, "below_conduction_band_eV": 1.57}, {"charges": "+2/+1", "above_valence_band_eV": 4.07, "below_conduction_band_eV": 0.51}, {"charges": "+1/0", "above_valence_band_eV": null, "below_conduction_band_eV": null}], "formation_energy_with_fermi_level_at_valence_band_top_eV": {"+3": -6.57, "+2": -3.55, "+1": 0.52, "0": null}, "formation_energy_with_fermi_level_in_mid_gap_eV": 0.31, "growth_for_these_energies": {"favours_the_defect": "most", "chemical_potentials_from_elements_at_0_K_eV": {"La": -4.28}, "in_equilibrium_with": ["solid La₁₁V₄O₂₆ from the Materials Project", "solid LaVO₃"]}, "opposite_growth": {"chemical_potentials_from_elements_at_0_K_eV": {"La": -9.44}, "in_equilibrium_with": ["O₂ gas at 1000 K and 1 bar", "solid V₂O₅ from the Materials Project"], "adds_to_formation_energy_eV": 5.16}, "unpaired_electrons": {"+3": 0, "+2": 1, "+1": 0}, "capture_of_a_carrier": {"charge_before": 2, "captures": "hole", "zero_phonon_line_eV": 3.02, "relaxation_energy_eV": 1.15, "mean_phonon_energy_meV": 74, "huang_rhys_factor": 15.6, "classical_barrier_to_nonradiative_capture_eV": 0.76, "emission_peak_if_radiative_eV": 1.87, "emission_width_at_300_K_eV": 0.73}}, "ground_state": {"method": "r²SCAN", "program": "our DFT code", "energy_above_hull_meV_per_atom": 0, "magnetic_order": "none"}, "notes_on_the_results": {"notes": ["Aligned by the mean electrostatic potential, HSE06's valence-band top lies 0.67 eV below r²SCAN's, and its conduction-band bottom 0.49 eV above r²SCAN's, whose gap is 3.42 eV with the supercell's settings. Unless it is said below, a deep level stays put while those edges move, so its depth changes by that edge's shift.", "The level (+1/0) isn't settled: at a charge of 0, its electron might trap itself in so polar a crystal, and no distortion that would trap it was calculated. It isn't known whether the defect can turn negative.", "At a charge of +3, it has 6 O at 2.32 to 2.57 Å. At a charge of +2, with one unpaired electron and 79% of the atoms' spin on one V, it has 6 O at 2.28 to 2.72 Å. At a charge of +1, it has 7 O at 2.32 to 2.78 Å.", "From its element at 0 K, whatever else that would form, it costs 4.28 eV less.", "At a charge of +2 the defect can capture a hole from the valence-band top, which frees 3.02 eV. The atoms then move, by 3.5 amu^½ Å in mass-weighted distance, and give 1.15 eV to phonons, so the emission peaks at 1.87 eV. Of that relaxation, 0.34 eV is the correction for the cell's size, mostly for the ions' polarisation beyond it. The motion and its forces are only those within the cell. By the forces that set off that motion, the phonons' mean energy is 74 meV, and so the Huang–Rhys factor is 16. That makes the band 0.68 eV wide at half its height in the cold, and 0.73 eV at 300 K. The two states' parabolas cross 0.76 eV up, which is the classical barrier to capture without light. Any error in HSE06's gap passes into these energies. Stiff modes rule the phonons' mean energy, so the Huang–Rhys factor is a lower bound. The hole is taken from its band's edge, though by this method it first traps itself in this crystal, by 0.40 eV, which would lower the zero-phonon line by as much. In our tests in GaN, this method's emission peaks were 0.15 to 0.9 eV too low.", "These further numbers aren't settled. With a calculated band mass of 1.2 free-electron masses, a hydrogen-like model would bind the electron at a charge of 0 by roughly 0.12 eV.", "These numbers aren't settled, and are only for information. With the Fermi level at the valence-band top, the formation energy came out at 4.99 eV or less at a charge of 0. A bound isn't a run's energy, but that of the next charge with a weakly bound carrier added.", "O₂ is taken as no richer than at 1000 K and 1 bar, and all else is at 0 K. With the Fermi level less than 2.19 eV above the valence-band top its energy is below zero, so it would form until it had pushed the Fermi level back.", "The size correction reaches 3.1 eV, so the energy at a charge of +3 and +2 is less sure. Each charge's spin was chosen in PBEsol, at a k-point that splits degenerate levels, so a higher one may be the true one. Only its likeliest places were calculated, so a lower one may have been missed. Only the nearest neighbours are listed, so longer bonds may be left out. In such a compound of V, HSE06's gap may be too wide as well as too narrow, and the levels' depths err with it. The edges' error also passes into the formation energies of charged states, and of those with a shallow or localised carrier."]}, "run_times": {"this_property": ["Our DFT code, r²SCAN single point (12 atoms, 45 k-points): 4 s on 4 vCPUs (AMD EPYC).", "Our DFT code, HSE06 single point with band energies (12 atoms, 3×3×3 k-mesh, bands at 1 k-point): 13 s on 16 vCPUs (AMD EPYC).", "Our DFT code, r²SCAN single point with band energies (12 atoms, 5×5×5 k-mesh, bands at 4 k-points): 5 s on 4 vCPUs (AMD EPYC).", "Our DFT code, r²SCAN DFPT Γ-point phonons, permittivity and Born charges with their ground state (12 atoms, 45 k-points, 45-point k-mesh for the density and further k-points of its own for the field's response): 10 s on 16 vCPUs (AMD EPYC).", "pydefect, finite-size charge corrections, 11 runs: 2 s each on 4 vCPUs (AMD EPYC), summing to 22 s.", "Its runs, timed or not, include those on the perfect crystal, and any on an element, but not those behind its hull of competing phases."]}}